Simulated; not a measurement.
{"formula": "Sr3Cu2Fe2O5S2", "space_group": "I4/mmm", "property": "shifts of the vibrations at Γ with pressure", "method": {"name": "harmonic modes at Γ, from force constants by displacements in r²SCAN, in cells with 2% less and more volume, with the shape and atoms relaxed, in the same magnetic order", "program": "The DFT code, with our own scripts for the modes and their slopes", "known_error": "We haven't tested a magnet's slopes against measurement, but in 14 insulators without moments, half of 62 measured slopes, all under 10 cm⁻¹ per GPa, were met within 0.4."}, "notes": ["A Grüneisen parameter is −d ln ν/d ln V, and a slope is that times the frequency over the bulk modulus, both at zero pressure and 0 K.", "In our tests, two codes' Grüneisen parameters differed by up to 0.15 for lines above 170 cm⁻¹, and mostly by up to 0.4 for those from 90 to 150, and none under 90 was compared. For a line near 90 cm⁻¹ that pressure softens fast, they were −5.9 and −4.4.", "Polar modes are taken at their transverse frequencies.", "The magnetic order lowers the symmetry, and so splits some lines. Their means are given.", "The remaining notes are on the crystal's structure and ground state.", "r²SCAN can choose the wrong magnetic order, or give one to a crystal that really has none."], "caution": "The crystal's structure or ground state is in some doubt; see the notes after the results.", "structure": {"cell": {"a": 3.901, "c": 26.477}, "sites": [["Sr", "2a", 0, 0, 0], ["Sr", "4e", 0, 0, 0.1414], ["Cu", "4d", 0, 0.5, 0.25], ["Fe", "4e", 0, 0, 0.4291], ["O", "2b", 0, 0, 0.5], ["O", "8g", 0, 0.5, 0.0811], ["S", "4e", 0, 0, 0.3028]], "relaxed_in": "r²SCAN", "starting_structure": "a calculated one from the Materials Project"}, "values": {"highest_mode_slope_cm-1_per_GPa": 6.1, "highest_mode_gruneisen_parameter": 0.85, "least_gruneisen_parameter_of_modes_from_50_cm-1": 0.51, "modes": [{"frequency_cm-1": 61, "symmetry": "Eu", "allowed_in": "infrared", "gruneisen_parameter": 3.9, "slope_cm-1_per_GPa": 2.3, "kinetic_energy_and_motion": "Cu 64%, Sr 22%"}, {"frequency_cm-1": 70, "symmetry": "Eg", "allowed_in": "Raman", "gruneisen_parameter": 1.7, "slope_cm-1_per_GPa": 1.2, "kinetic_energy_and_motion": "Cu 41%, Sr 33%"}, {"frequency_cm-1": 87, "symmetry": "A2u", "allowed_in": "infrared", "gruneisen_parameter": 2.7, "slope_cm-1_per_GPa": 2.3, "kinetic_energy_and_motion": "Cu 42%, Sr 34%, S 16%"}, {"frequency_cm-1": 90, "symmetry": "Eg", "allowed_in": "Raman", "gruneisen_parameter": 2.7, "slope_cm-1_per_GPa": 2.4, "kinetic_energy_and_motion": "Cu 47%, Sr 33%"}, {"frequency_cm-1": 94, "symmetry": "Eu", "allowed_in": "infrared", "gruneisen_parameter": 2.7, "slope_cm-1_per_GPa": 2.5, "kinetic_energy_and_motion": "Sr 84%"}, {"frequency_cm-1": 95, "symmetry": "B1g", "allowed_in": "Raman", "gruneisen_parameter": 4.0, "slope_cm-1_per_GPa": 3.7, "kinetic_energy_and_motion": "Cu 100%"}, {"frequency_cm-1": 129, "symmetry": "A2u", "allowed_in": "infrared", "gruneisen_parameter": 2.9, "slope_cm-1_per_GPa": 3.6, "kinetic_energy_and_motion": "Sr 40%, Cu 22%, Fe 18%"}, {"frequency_cm-1": 139, "symmetry": "A1g", "allowed_in": "Raman", "gruneisen_parameter": 1.3, "slope_cm-1_per_GPa": 1.8, "kinetic_energy_and_motion": "Sr 79%"}, {"frequency_cm-1": 161, "symmetry": "Eu", "allowed_in": "infrared", "gruneisen_parameter": 2.3, "slope_cm-1_per_GPa": 3.6, "kinetic_energy_and_motion": "S 30%, Fe 29%, O 19%"}, {"frequency_cm-1": 177, "symmetry": "Eu", "allowed_in": "infrared", "gruneisen_parameter": 3.24, "slope_cm-1_per_GPa": 5.6, "kinetic_energy_and_motion": "S 55%, Sr 31%"}, {"frequency_cm-1": 178, "symmetry": "Eg", "allowed_in": "Raman", "gruneisen_parameter": 1.19, "slope_cm-1_per_GPa": 2.1, "kinetic_energy_and_motion": "Fe 60%, Sr 27%"}, {"frequency_cm-1": 185, "symmetry": "A2u", "allowed_in": "infrared", "gruneisen_parameter": 1.4, "slope_cm-1_per_GPa": 2.5, "kinetic_energy_and_motion": "Sr 35%, Fe 32%, S 16%"}, {"frequency_cm-1": 194, "symmetry": "A2u", "allowed_in": "infrared", "gruneisen_parameter": 1.97, "slope_cm-1_per_GPa": 3.8, "kinetic_energy_and_motion": "Sr 49%, S 46%"}, {"frequency_cm-1": 228, "symmetry": "B2u", "allowed_in": "neither Raman nor infrared", "gruneisen_parameter": 1.42, "slope_cm-1_per_GPa": 3.2, "kinetic_energy_and_motion": "O 100%"}, {"frequency_cm-1": 237, "symmetry": "Eg", "allowed_in": "Raman", "gruneisen_parameter": 2.55, "slope_cm-1_per_GPa": 5.9, "kinetic_energy_and_motion": "S 85%"}, {"frequency_cm-1": 240, "symmetry": "B1g", "allowed_in": "Raman", "gruneisen_parameter": 1.37, "slope_cm-1_per_GPa": 3.2, "kinetic_energy_and_motion": "O 100%"}, {"frequency_cm-1": 252, "symmetry": "Eu", "allowed_in": "infrared", "gruneisen_parameter": 0.55, "slope_cm-1_per_GPa": 1.4, "kinetic_energy_and_motion": "O 80%, Fe 19%"}, {"frequency_cm-1": 266, "symmetry": "A1g", "allowed_in": "Raman", "gruneisen_parameter": 1.15, "slope_cm-1_per_GPa": 3.0, "kinetic_energy_and_motion": "Fe 63%, O 18%"}, {"frequency_cm-1": 283, "symmetry": "A1g", "allowed_in": "Raman", "gruneisen_parameter": 1.34, "slope_cm-1_per_GPa": 3.7, "kinetic_energy_and_motion": "S 87%"}, {"frequency_cm-1": 288, "symmetry": "Eu", "allowed_in": "infrared", "gruneisen_parameter": 1.83, "slope_cm-1_per_GPa": 5.2, "kinetic_energy_and_motion": "O 80%, Fe 17%"}, {"frequency_cm-1": 288, "symmetry": "Eg", "allowed_in": "Raman", "gruneisen_parameter": 1.92, "slope_cm-1_per_GPa": 5.4, "kinetic_energy_and_motion": "O 78%, Fe 19%"}, {"frequency_cm-1": 371, "symmetry": "A2u", "allowed_in": "infrared", "gruneisen_parameter": 0.51, "slope_cm-1_per_GPa": 1.9, "kinetic_energy_and_motion": "O 74%, Fe 19%"}, {"frequency_cm-1": 461, "symmetry": "A1g", "allowed_in": "Raman", "gruneisen_parameter": 0.51, "slope_cm-1_per_GPa": 2.3, "kinetic_energy_and_motion": "O 70%, Fe 27%"}, {"frequency_cm-1": 534, "symmetry": "Eg", "allowed_in": "Raman", "gruneisen_parameter": 1.62, "slope_cm-1_per_GPa": 8.5, "kinetic_energy_and_motion": "O 97%; stretches Fe–O"}, {"frequency_cm-1": 539, "symmetry": "Eu", "allowed_in": "infrared", "gruneisen_parameter": 1.59, "slope_cm-1_per_GPa": 8.4, "kinetic_energy_and_motion": "O 97%; stretches Fe–O"}, {"frequency_cm-1": 732, "symmetry": "A2u", "allowed_in": "infrared", "gruneisen_parameter": 0.85, "slope_cm-1_per_GPa": 6.1, "kinetic_energy_and_motion": "O 93%; stretches Fe–O"}], "bulk_modulus_GPa": 102, "percent_change_of_axes_for_1_percent_of_volume": {"a": 0.22, "c": 0.56}}, "ground_state": {"method": "r²SCAN", "program": "dft", "energy_above_hull_meV_per_atom": 0, "magnetic_order": "antiferromagnetic"}, "notes_on_the_results": {"notes": ["A separate calculation of its harmonic spectrum, by frozen waves, found no imaginary mode at its own wavevectors.", "The remaining notes are on the crystal's structure and ground state.", "Without a U, the gap in r²SCAN of a compound with moments on an open d shell can be several times too narrow."]}, "run_times": {"this_property": ["r²SCAN relaxation in a fixed cell, 6 runs (28 atoms, 100 k-points, spin-polarised): from 39 s (2 steps) to 64 s (4 steps) on 16 vCPUs (AMD EPYC), summing to 5.2 min.", "r²SCAN finite-difference Γ-point phonons with their ground state, 3 runs (28 atoms, 60 k-points, spin-polarised): 8.2 to 11 min each on 16 vCPUs (AMD EPYC), summing to 30 min.", "Together these used 9.3 vCPU-hours."]}}